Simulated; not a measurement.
{"formula": "NiPt3Si4", "space_group": "P2_1/m", "property": "surface energy and work function", "of": {"face": "(1 0 0)", "terminations": ["Si, with Si at 0.12 Å and Ni2Pt2 at 0.99 Å beneath it as cut", "2 Si, with 4 Pt at 1.04 Å beneath it as cut"]}, "method": {"name": "r²SCAN on a slab", "program": "dft", "known_error": "In our r²SCAN tests, work functions were 0.2 eV too low on average and up to 0.7 (37 faces of 16 crystals), and five elements' mean surface energies within 21% of measurement; compounds' are untested."}, "notes": ["The slab has no spin, so any moment that Ni would take up at the face is left out.", "The surface stress is rough: in our test on one face of a metal, it went from 0.8 to 1.9 N/m with the mesh and the thickness.", "The cut breaks 21.5 Pt–Si (2.36 to 2.68 Å), 7.2 Ni–Si (2.32 to 2.51 Å), 4.8 Ni–Pt (2.81 to 2.82 Å) and 4.8 Pt–Pt (2.82 to 2.84 Å) bonds per nm², for the two new faces together.", "The slab's two sides differ, so its energy and stress are their means, and any pair of numbers is in the order of the terminations.", "The slab is bare and stoichiometric. A learned potential (PET-OMat) chose its cut and starting positions, from which r²SCAN relaxed it, with its middle held. A reconstruction may have been missed, and no other thickness was tried.", "The values leave out spin–orbit coupling."], "structure": {"cell": {"a": 5.475, "b": 3.542, "c": 11.809, "beta": 90.08}, "sites": [["Ni", "2e", 0.002, 0.25, 0.3491], ["Pt", "2e", 0.5013, 0.25, 0.9006], ["Pt", "2e", 0.503, 0.25, 0.4035], ["Pt", "2e", 0.9995, 0.25, 0.841], ["Si", "2e", 0.306, 0.25, 0.7001], ["Si", "2e", 0.3152, 0.25, 0.217], ["Si", "2e", 0.82, 0.25, 0.0419], ["Si", "2e", 0.8422, 0.25, 0.5395]], "relaxed_in": "r²SCAN", "starting_structure": "an ordered model of a disordered alloy, made by putting other elements into a structure from the Materials Project or the Crystallography Open Database and relaxing it with the learned potential PET-OMat", "slab": {"atoms": 32, "thickness_A": 11.0, "surface_cell": {"a": 3.54, "b": 11.81, "gamma": 90.0}}}, "values": {"mean_surface_energy_J_per_m2": 1.78, "work_function_eV": [4.98, 5.04], "mean_tensile_surface_stress_averaged_over_directions_N_per_m": 2.8, "outer_atoms_move_out_from_slab_middle_A": [{"Si": -0.02}, {"Si": {"least": -0.18, "greatest": -0.06}}]}, "ground_state": {"method": "r²SCAN", "program": "dft", "energy_above_hull_meV_per_atom": 5, "magnetic_order": "none"}, "notes_on_the_results": {"notes": ["Another cut of this face gives 1.82 J/m², as the mean of its two sides."]}, "run_times": {"this_property": ["The learned potential PET-OMat, first guess at the structure, which DFT may not use (16 atoms): 14 s on 4 vCPUs (AMD EPYC).", "The learned potential PET-OMat, screening and relaxations of candidate slabs, 4 runs (at most 112 atoms): from 43 s (1 face) to 3.5 min (15 faces) on 16 vCPUs, summing to 6.2 min.", "r²SCAN relaxation in a fixed cell, 5 runs (cell with vacuum): from 42 s (48 atoms, 33 k-points, 6 steps) to 2.9 min (64 atoms, 24 k-points, 6 steps) on 16 vCPUs (AMD EPYC), summing to 7.9 min.", "r²SCAN single point, 9 runs: from 22 s (16 atoms, 1,120 k-points) to 2.0 min (64 atoms, 40 k-points, cell with vacuum) on 16 vCPUs (AMD EPYC), summing to 9.1 min.", "Together these used 6.2 vCPU-hours.", "These runs were for 5 cuts of its faces together."]}}